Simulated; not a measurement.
{"formula": "Zr3TaS8", "space_group": "R-3m", "property": "optical response and colour of a metal", "method": {"name": "r²SCAN+rVV10", "program": "dft", "known_error": "In our tests on 21 metals, its reflectance near 633 nm missed the measured one by 4 percentage points in the median, but by 19 to 28 in copper, TiN and AuAl₂, and in an earlier test by 38 in VN."}, "notes": ["The spectrum is that of independent particles, without local fields or spin–orbit coupling. The free electrons' damping isn't calculated, but taken as 0.1 eV. The transitions between bands are smeared by 0.1 eV, and their lifetimes, which would smooth peaks and dips, are left out.", "A reflectance is a flat surface's at normal incidence, and the colour is that of its mirror reflection in daylight. They and ε are means over polarisations. The film is free-standing and has that mean ε, and the sunlight is AM1.5G. The sphere is far smaller than the wavelength, and a value for a range is a mean over photon energy.", "Local fields would change ε most for light polarised perpendicular to its layers.", "The lowest plasmon is taken as the first energy at which ε₁ rises through zero with an ε₂ under 2, or under 5 if that zero is sharp. The strongest peak of energy loss can lie far higher."], "values": {"unscreened_plasma_energy_of_free_electrons_eV": 2.48, "least_unscreened_plasma_energy_over_polarisations_eV": 1.55, "polarisation_of_plasmon_and_onset": "across c", "lowest_plasmon_eV": 0.95, "interband_onset_eV": null, "width_of_clear_window_above_plasmon_eV": 0.74, "reflectance_percent": {"450 nm": 39, "550 nm": 38, "633 nm": 34, "650 nm": 33}, "permittivity_at_633_nm": {"ε1": 13, "ε2": 4.6}, "interband_ε2": {"0.5 eV": 2.9, "0.75 eV": 0.62, "1 eV": 0.08, "1.25 eV": 0.02, "1.5 eV": 0.29, "2 eV": 5.1, "3 eV": 6.8, "5 eV": 5.7}, "colour_CIELAB": {"L*": 68, "a*": -5, "b*": -2, "C*": 5}, "sunlight_absorbed_by_an_opaque_piece_percent": 68, "daylight_through_a_10_nm_film_percent": 38, "width_of_hyperbolic_range_eV": 0.24, "absorption_of_a_small_sphere_in_water_um2_per_um3": {"400 to 700 nm": 12, "700 to 1350 nm": 1.2}, "mean_interband_ε2_from_800_to_2500_nm": 0.46}, "structure": {"cell": {"a": 7.186, "c": 17.905}, "sites": [["Zr", "9d", 0.5, 0, 0.5], ["Ta", "3b", 0, 0, 0.5], ["S", "6c", 0, 0, 0.2494], ["S", "18h", 0.1604, 0.8396, 0.5816]], "relaxed_in": "r²SCAN+rVV10", "starting_structure": "a calculated one from the Alexandria database"}, "ground_state": {"method": "r²SCAN+rVV10", "program": "dft", "energy_above_hull_meV_per_atom": 38, "magnetic_order": "none"}, "notes_on_the_results": {"notes": ["The free electrons' plasma energy is 2.48 eV (2.8 across c and 1.6 along c). The plasmon is given for light polarised across c, where the crystal conducts best. With the transitions between bands, the lowest plasmon lies at 0.95 eV, where that polarisation's ε₁ rises through zero and ε₂, with the free electrons' part, is 1.1. By axis, the lowest plasmons are: 0.95 eV across c and 0.58 eV along c.", "Up to 8 eV, the mean ε₂ of the transitions between bands has local peaks of 13 at 2.5 eV and 10 at 5.6 eV. For light polarised across c, the ε₂ of the transitions between bands is already over 1 at 0.3 eV, the lowest energy that is looked at, so no onset is given. But it falls under 1 higher up. Counting only energies below 5 eV, it stays there longest from 0.67 eV, and that stretch ends at 1.69 eV. It stays under 1 from the plasmon up to 1.69 eV, which is a clear window of 0.74 eV.", "At 633 nm, depending on the polarisation, it reflects 37% across c and 28% along c, a contrast of 10 points by the unrounded values.", "Between 0.5 and 5 eV, a small sphere of it in water absorbs with its most prominent peak at 0.84 eV, where its cross-section for each volume is 36 μm² per μm³ and ε is −3.3 + 1.7i for the polarisation that absorbs most. The sphere's plasmon needs ε₁ near −3.5 and a small ε₂.", "From 0.66 eV to 0.90 eV the crystal is hyperbolic: ε₁ is negative for one polarisation and positive for another, and in both larger in size than ε₂. The loss matters least at 0.78 eV, where ε is −5.6 + 2.1i across c and 3.0 + 1.1i along c. Its lower end is set by the positive ε₁, and just beyond it ε is 1.4 + 1.5i along c. Its upper end is set by the negative ε₁, and just beyond it ε is −1.1 + 1.2i across c.", "The remaining notes are on the crystal's structure and ground state.", "The crystal's relaxation began in space group C2/m with 12 atoms in the primitive cell, and ended within 0.03 Å of the higher symmetry of space group R-3m.", "The ground state's Fermi level lies about 0.5 eV above a gap of about 0.7 eV, with 1 electron between them for every 12 atoms."]}, "run_times": {"this_property": ["r²SCAN+rVV10 single point with independent-particle optics (12 atoms, 6×6×6 k-mesh, 147 bands, k·p interpolation between the k-points): 40 s on 16 vCPUs (AMD EPYC)."]}}